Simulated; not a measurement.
{"formula": "K3Bi3US8", "space_group": "R-3m", "property": "band gap", "method": {"name": "HSE06, without phonons or spin–orbit coupling", "program": "dft", "known_error": "We have no test on such magnets, and in our tests on four magnetic dioxides of actinides HSE06 missed the measured gap by 0.3 eV on average."}, "notes": ["Whether the gap is direct is judged in the zone of the magnetic cell, which is twice as large as the crystal's primitive cell and folds its bands.", "Spin–orbit coupling, which is left out, may narrow this gap.", "In our tests on 266 insulators with bismuth, it took 0.45 eV off the gap in the median, and up to 1.7.", "HSE06 with spin–orbit coupling isn't set up here for magnets.", "The remaining notes are on the crystal's structure and ground state.", "A partly filled 5f shell has several states in r²SCAN, and a calculation can end in one that is up to 0.1 eV per atom above the lowest, with another gap and another ranking of the magnetic orders.", "The ground state's moments on uranium are the spins alone, without the orbital moments that spin–orbit coupling brings. The real moments on uranium, and their order, may be quite different, or they may vanish.", "r²SCAN puts the filled 5f levels of uranium too high and the empty ones too low, so the real gap may be much wider than r²SCAN's.", "The ground state's band edges weren't searched for again with spin–orbit coupling, so its gap with that may be too wide. The ground state's two gaps alone don't show whether spin–orbit coupling has inverted the bands.", "r²SCAN+rVV10 can choose the wrong magnetic order, or give one to a crystal that really has none."], "caution": "The crystal's structure or ground state is in some doubt; see the notes after the results.", "values": {"band_gap_eV": 2.25, "gap_type": "indirect", "least_direct_gap_eV": 2.42, "band_gap_with_spin_orbit_eV": null}, "structure": {"cell": {"a": 8.152, "c": 22.241}, "sites": [["K", "9d", 0.5, 0, 0.5], ["Bi", "9e", 0.5, 0, 0], ["U", "3a", 0, 0, 0], ["S", "6c", 0, 0, 0.2623], ["S", "18h", 0.1608, 0.8392, 0.0678]], "relaxed_in": "r²SCAN+rVV10", "starting_structure": "a calculated one from the Alexandria database"}, "ground_state": {"method": "r²SCAN+rVV10", "program": "dft", "energy_above_hull_meV_per_atom": 9, "band_gap_eV": 1.04, "band_gap_with_spin_orbit_eV": 0.46, "magnetic_order": "antiferromagnetic"}, "notes_on_the_results": {"notes": ["The remaining notes are on the crystal's structure and ground state.", "In its magnetic order, a distortion strains the crystal by up to 0.2%, which is averaged out in the structure that is given."]}, "run_times": {"this_property": ["HSE06 single point with band energies, 2 runs (30 atoms, 8 k-points, bands at 7 k-points, spin-polarised): 25 to 28 min each on 32 vCPUs (Intel Xeon).", "PBEsol+U single point, 2 runs (30 atoms, 4 k-points, spin-polarised): 38 to 73 s each on 4 vCPUs (Intel Xeon).", "PBEsol+U search for the lowest filling of the orbitals (30 atoms, 4 k-points, spin-polarised, light settings): 4.8 min on 4 vCPUs (Intel Xeon).", "Together these used 29 vCPU-hours."]}}